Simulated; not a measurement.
{"formula": "Mg2GaAl", "space_group": "P2_1/m", "property": "electric field gradients and quadrupole couplings", "method": {"name": "r²SCAN", "program": "dft", "known_error": "In our tests on 74 crystals, 83 quadrupole couplings of various elements lay typically 10% from the measured ones, and within 25% four times in five, though small ones can be far off."}, "notes": ["The gradients are for atoms at rest. Vzz is the tensor's principal value of largest size. A coupling is the size of eQVzz/h, for the isotope's tabulated quadrupole moment Q (Stone, IAEA, INDC(NDS)-0833, 2021). A site's number counts its element's sites in the structure's order."], "caution": "Some of these results are doubtful; see the notes after them.", "structure": {"cell": {"a": 5.35, "b": 4.16, "c": 7.675, "beta": 107.23}, "sites": [["Mg", "2e", 0.1911, 0.25, 0.4213], ["Mg", "2e", 0.7321, 0.25, 0.9314], ["Ga", "2e", 0.1536, 0.25, 0.7922], ["Al", "2e", 0.6236, 0.25, 0.2863]], "relaxed_in": "r²SCAN", "starting_structure": "a calculated one from the Alexandria database"}, "values": {"sites": {"Mg1": {"Vzz_1e21_V_per_m2": -0.97, "asymmetry": 0.09, "isotope": "25Mg", "quadrupole_coupling_size_MHz": 4.65, "highest_NQR_line_MHz": 1.39}, "Mg2": {"Vzz_1e21_V_per_m2": -0.75, "asymmetry": 0.29, "isotope": "25Mg", "quadrupole_coupling_size_MHz": 3.62, "highest_NQR_line_MHz": 1.07}, "Ga": {"Vzz_1e21_V_per_m2": 6.72, "asymmetry": 0.45, "isotope": "69Ga", "quadrupole_coupling_size_MHz": 27.8, "highest_NQR_line_MHz": 14.4}, "Al": {"Vzz_1e21_V_per_m2": 2.1, "asymmetry": 0.03, "Vzz_axis": "at 86° to its shortest bond (to Ga)", "isotope": "27Al", "quadrupole_coupling_size_MHz": 7.44, "highest_NQR_line_MHz": 2.23}}}, "ground_state": {"method": "r²SCAN", "program": "dft", "energy_above_hull_meV_per_atom": 63, "magnetic_order": "none"}, "notes_on_the_results": {"notes": ["By Löwdin's projections, Al's p orbital along the axis of Vzz holds 0.95 electrons, and the two across it 0.97 each on average. These counts move charge from anions to cations, so they compare only between sites with like neighbours, and to about 0.03 electron. In our tests an imbalance of under 0.2 electron followed the gradient poorly.", "At Mg1, Mg2 and Ga, a coarser mesh of k-points may change the gradient by up to a quarter, or by 0.04 × 10²¹ V/m² where it is small.", "The remaining notes are on the crystal's structure and ground state.", "Started from a learned potential's guess instead, DFT relaxes the crystal into another form, with space group Cmcm and 18.71 Å³ per atom, which is 16 meV per atom lower, and which the energy above the hull doesn't count."]}, "run_times": {"this_property": ["r²SCAN single point with electric field gradients, 2 runs (8 atoms): 15 s (1,120 k-points) and 29 s (2,340 k-points) on 16 vCPUs (Intel Xeon).", "r²SCAN single point (8 atoms, 560 k-points): 5 s on 16 vCPUs (AMD EPYC).", "Together these used 13 vCPU-minutes."]}}